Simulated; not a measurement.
{"formula": "ThC2", "space_group": "C2/c", "property": "orbital make-up of the electronic states", "method": {"name": "r²SCAN, with Löwdin's projections of the states", "program": "our DFT code", "known_error": "In our tests on 61 crystals, our DFT code and VASP agreed within 0.05 eV on a centre and 1 point on a share nine times in ten, but another choice of orbitals often changes a share by 10 to 60% of itself, and typically moves a centre by 0.1 eV, or by 0.3 for an early metal's d and 0.7 for a metal's p."}, "notes": ["Our DFT code projects the states on free atoms' orbitals, made orthogonal by Löwdin's method, and our own script averages over energy, so counts and shares are approximate.", "A shell's centre is the mean energy of the middle 80% of its filled states, over all its element's atoms, and its marks are the means around their 10% and 90% points. Its count includes its share of the bonds, so a formally empty shell has one too.", "Energies are from the Fermi level, and states are counted down to −12 eV, or −17 for Th 6d and C 2p. A shell may have gaps between its marks, so its centre is a mean and needn't be a level. Weight in a distant band can pull a mark far out, and the centre too.", "Densities of states are of both spins, and are converged to about 5%, except beside narrow peaks and in dips. Those at the Fermi level are averaged over about 0.1 eV, so beside a steep edge they take in its tail.", "The rest of the states lies in shells that aren't named, such as most elements' outer s, or in no orbital, as between the atoms. Most metals' empty p shells aren't projected on, so their neighbours' counts and shares take in part of that weight.", "The d shell of Th is wide enough to take in part of the neighbours' states, so its weight in the filled states and at the Fermi level can be too high.", "The f shell of Th is empty in the free atom, so its count is mixed in from other states, and its weight in the filled states and at the Fermi level depends much on the projection.", "These states are calculated without spin–orbit coupling, which would split Th 5f and Th 6d."], "caution": "The crystal's structure or ground state is in some doubt; see the notes after the results.", "values": {"filled_shells": {"Th 6d": {"electrons_per_atom": 2.3, "centre_eV": -3.84, "lower_mark_eV": -8.8, "upper_mark_eV": -0.7}, "Th 5f": {"electrons_per_atom": 0.6, "centre_eV": -2.37, "lower_mark_eV": -6.1, "upper_mark_eV": -0.2}, "C 2p": {"electrons_per_atom": 3.0, "centre_eV": -4.56, "lower_mark_eV": -9.6, "upper_mark_eV": -1.8}}, "states_at_the_fermi_level_per_eV_per_atom": 0.34, "mean_states_per_eV_per_atom_in_ranges_from_the_fermi_level": {"−1.5 to 0 eV": 0.31, "−0.3 to 0 eV": 0.33, "0 to 0.3 eV": 0.38, "0 to 1.5 eV": 0.5}, "shares_at_the_fermi_level_percent": {"C 2p": 38, "Th 6d": 31, "Th 5f": 28, "the rest": 3}, "states_at_the_fermi_level_per_eV_per_atom_of_its_element": {"Th 6d": 0.31, "Th 5f": 0.28, "C 2p": 0.19}}, "structure": {"cell": {"a": 6.732, "b": 4.255, "c": 6.749, "beta": 103.49}, "sites": [["Th", "4e", 0, 0.2109, 0.25], ["C", "8f", 0.1992, 0.3673, 0.947]], "relaxed_in": "r²SCAN", "starting_structure": "a calculated one from the Materials Project"}, "ground_state": {"method": "r²SCAN", "program": "our DFT code", "energy_above_hull_meV_per_atom": 0, "magnetic_order": "none"}, "notes_on_the_results": {"notes": ["Within 1.5 eV of the Fermi level the density of states, per eV and atom and averaged over about 0.1 eV, is highest (0.71) at +1.30 eV. Within 1.5 eV of the Fermi level it is lowest (0.24) at −1.05 eV.", "The remaining notes are on the crystal's structure and ground state.", "Learned potentials relaxed some other structures of this formula and put them higher, and DFT didn't calculate them, so one may still be lower."]}, "run_times": {"this_property": ["Our DFT code, r²SCAN single point with density of states (6 atoms, 600 k-points, 3,240-point k-mesh for the density of states): 17 s on 16 vCPUs (AMD EPYC)."]}}